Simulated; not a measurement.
{"film": "amorphous In–Ga oxide (In:Ga = 1:5)", "defect": "a proton", "series": "Protons in whole cells of amorphous In–Ga–Zn oxides, from film to film", "method": "Plane-wave PAW DFT in our DFT code, at the one k-point (¼, ¼, ¼) and at the film's own fixed lattice. r²SCAN found the structures, with the middle of a smooth cutoff at 330 eV in the searches and then at 540 eV. HSE06, DD-PBE0 and HISS are single points at those structures, at 510 eV. DD-PBE0 has 1/ε∞ = 0.298 of exact exchange, by the film's calculated ε∞, and HISS is a double range-separated hybrid. An even number of electrons was relaxed without spin, and then tested for a lower magnetic state in r²SCAN, but not in the hybrids. \"HSE06, relaxed\" has each structure converged again in HSE06. The search alone was at the k-point (½, ½, ½). A site is named by the metals about its O in the perfect film. The proton was relaxed from three starts on every O, and from more on the lower ones, with no anneal of the film. The hydride was relaxed in holes throughout the cell, and again about the lowest. A minimum or a hop wasn't kept if its atoms that move over 0.5 Å are 20 or more, and form a chain across the cell, and so join their own images. A glass can relax for good when it's disturbed. So at low or limiting minima the defect was undone and the film relaxed, and any gain of over 0.05 eV was added back there, and at each minimum that is nearer to that film than to the first. That test can miss a gain, so a low site may still owe some of its depth to one. It can also find a gain that a form hadn't taken, which puts that form too high. At −1, H was also searched throughout the cell as a hydroxyl beside two electrons that metals trap, mostly by drawing two metals together as the O between them made way. That search was at (¼, ¼, ¼), and passed over any form whose undoing left the glass itself lower. Each such form has its own correction for images. It had no hops, so how fast it arises is unknown. Hops between those minima were then tried in rounds, the likeliest to carry the flow first, by nudged elastic bands or from guessed saddles, and each saddle was converged and relaxed down both sides. It gets the lesser of their gains, and lies no lower than either. A converged elastic band also joins its own ends, at its top, and a low one that failed to was run longer, with twice the images. A band can step over a narrow saddle or a gain, or pass through a minimum or a hop that spans the cell, and so may join its ends too low. The search paired only minima whose O lie within 3.5 Å in the perfect film, and tried at most two hops between two O. But the film can shift two O together, so a last stage also allowed pairs whose O lie further apart, and any hop that was guessed to be low. It tried those that were likely to lower the way across, in up to six rounds. The long-range barrier is the top of the lowest way that was found from a site to its own periodic image, over the cell's lowest site, without the zero-point energy. The diffusivity D is that of one defect in equilibrium on the whole periodic network, as the mean of three axes. The search aims at the lowest way in any direction, so D is often that of one channel, which repeats from cell to cell. Rates are from harmonic transition-state theory with quantum modes and no thermal expansion, times Skodje and Truhlar's tunnelling factor for a parabolic barrier. A prefactor is one saddle's rate divided by exp(−barrier/kT), so it includes the zero-point energy, which the barrier leaves out. Every method's rate has r²SCAN's prefactor, in which any other mode within 15 cm⁻¹ of zero counts as 15. The modes are the whole cell's, at the search's settings. A site's share of the time includes its vibrations' free energy, and a rate from the lowest site counts only for that site's share. Only the sites and saddles that matter most were converged at 540 eV, and have their own hybrids and modes. The rest keep the search's energies, moved as those moved on average, though a hybrid can reorder them by a few tenths of an eV. A linear fit of ours, of the hybrids' energies to interatomic distances, then picked any further minima of charge +1 that a hybrid might put under the lowest, and up to three of those were converged too. One was passed over if it lay in another relaxed film, or if its own or a neighbour's undoing showed a gain in r²SCAN, or by that fit one of over half its depth in a hybrid. No value is the fit's. It also picked saddles to converge, where their assumed heights made a hybrid's way across seem too low or too high. A step's free energy is never taken as lower than that of either end. Where unconverged minima more than halved D in that way, the weightiest were converged too. A missed hop would make D too low, and a missed deeper site too high. A real film also has rarer and deeper sites than one cell, and other defects that trap, so fewer defects should move more slowly there. A formation energy has the Fermi level at the same method's conduction edge, with the atoms at rest, counts O from ½O₂ and H from ½H₂, and has Kumagai and Oba's correction for a charge's images, as the mean over the cell's converged structures at that charge. The level is the Fermi level at which the lowest forms that were found at the two charges tie, wherever they lie in the cell. It's counted from that edge, so one in the gap is negative. D at the edge is for the Fermi level at the conduction edge, if the proton freely becomes the cell's lowest hydride or, where that was searched, its lowest hydroxyl beside two trapped electrons, which are assumed not to move. It counts H's own three modes in each. A hydride can in fact hop, which may raise it by several decades where the (+1/−1) level is in the gap, while a lower form at −1 would lower it. In, Ga and Zn count as bonded to O within 2.65, 2.35 and 2.5 Å, and to H within 2.45, 2.2 and 2.25. A bond to O is broken or made if it passes that by 0.15 Å on both sides.", "film's_making": "The film is modelled by 8 cubic, periodic and stoichiometric cells of 180 atoms, with no surface and no hydrogen of their own. A learned potential cooled each from a melt, at 10 K/ps from 1,900 to 700 K, at no pressure. r²SCAN relaxed the cells to zero pressure, though a cube keeps a shear stress of about 1 GPa, and aged them: it put a vacancy (neutral, and +2) or a proton at each O, or a hydride beside each metal atom, relaxed, undid that and relaxed again, and kept any form that was over 0.04 eV lower with no O–O or metal–metal bond. A wider search can still find lower ones. A sputtered or ALD film isn't made so, and its structure may differ.", "known_errors": "In six cells of different compositions, r²SCAN's search went on with more starts at every O and about 70% more hops, but within its limits on which minima it pairs. That moved the barrier by at most 0.04 eV (3%), and D at 300 °C by at most 0.4 of a decade. An anneal by a learned potential, of 32 ps at up to 900 K, then led to a deeper site in two, by 0.12 and 0.18 eV (9 and 15% of the barrier, and about a decade in D), or in all six, by up to 0.5, if changes that span the cell count. In 14 cells the lowest site and the two weightiest saddles were converged again in a cell eight times as large, in r²SCAN at the lower cutoff and with no new search. The heights of 27 saddles moved by 0.12 eV (root mean square; 9% of the mean barrier), and by up to 0.3, while 1 didn't converge. None of those cells was of lowered density. Some of a site's depth in a hybrid may be a gain of the film's that r²SCAN lacks. The remaining tests were of single hops in such films. At the full cutoff and with opposite finite differences, 12 hops' r²SCAN prefactors moved by 0.08 of a decade (root mean square; 20%), but the harmonic approximation itself wasn't tested. At the same structures, 31 r²SCAN barriers differed in VASP by 0.05 eV (root mean square; 6%). Against the RPA at the same structures, 36 barriers of defects with H were on average 12% lower in r²SCAN, and 7 to 8% in HSE06 and DD-PBE0, while HISS's scattered by 12%. For 24 of bare vacancies, the root mean square difference was 5% in HSE06 and DD-PBE0, 10% in r²SCAN and 14% in HISS.", "lab_check": "For H⁺ in crystalline In₂O₃, HSE06's diffusivity at 450 °C was 6 times the measured one, within our bar of 30 times, but its activation energy was 44% (0.21 eV) too high, which misses our bar of 25%. In amorphous InGaZnO₄, HSE06's diffusivity (a geometric mean of eight cells) was off from four measured ones by a factor of 12 (from the logarithms' root mean square), within the bar of 30, being about 12 times too low at 100 °C and 19 times too high at 400. Its activation energy was 54% (0.44 eV) over the slope through those four, which misses the bar of 25%, and the other methods' were 46 to 68% over. The search was widened after the first comparison, in which HSE06 had a factor of 14 and 61%. The four are from one study, by way of a later paper's figure, of films rich in H whose ratio we took to be 1:1:1, and don't lie on one line: deuterium's slope up to 200 °C is 0.89 eV, and H's from 300 °C is 1.29. In crystalline ZnO, where we set no bar as measured slopes disagree, HSE06's diffusivity at 300 °C was about 85 times two measured ones, which traps may lower. Models of films' anneals and transistors' drift that were built on like calculations have missed their tests against measurements.", "cell": {"name": "cell 6", "atoms": "In12 Ga60 O108", "side_Å": 13.13, "film's_density_g/cm³": 5.5, "defects_per_cm³": "4e+20"}, "search": "480 relaxations and 372 tried hops (12 of them in the last stage) gave 317 minima and 256 saddles that were kept. Of those, 7 sites and 14 tops were converged at 540 eV and kept, which in r²SCAN at 300 °C have 100% of the defect's time and 76% of the resistance. The main ones are given.", "lowest_sites": [{"site": "O 138 (Ga2)", "hydrogen": [{"nearest_O_Å": 0.989, "next_O_Å": 1.72, "between_those_O_Å": 2.7, "nearest_O's_metals": "Ga at 1.87 Å (4 O), Ga at 1.89 Å (4 O)", "Bader_charge_e": 0.62}], "film's_change": {"furthest_move": "Ga by 0.35 Å"}, "over_the_lowest_eV": {"r²SCAN": 0.0, "HSE06": 0.0, "DD-PBE0": 0.0, "HISS": 0.0, "HSE06, relaxed": 0.0}, "share_of_the_defect's_time_in_r²SCAN": {"100 °C": "28%", "400 °C": "25%"}}, {"site": "O 138 (Ga2)", "hydrogen": [{"nearest_O_Å": 0.985, "next_O_Å": 1.75, "between_those_O_Å": 2.72, "nearest_O's_metals": "Ga at 1.87 Å (4 O), Ga at 1.89 Å (4 O)", "Bader_charge_e": 0.62}], "film's_change": {"furthest_move": "O by 0.59 Å", "move_over_0.5_Å": "1 O", "bonds_made": "1 Ga–O"}, "over_the_lowest_eV": {"r²SCAN": 0.0, "HSE06": 0.03, "DD-PBE0": 0.04, "HISS": 0.06, "HSE06, relaxed": 0.0}, "share_of_the_defect's_time_in_r²SCAN": {"100 °C": "28%", "400 °C": "22%"}, "notes": ["Converging it again in HSE06 moved an atom by 0.6 Å, to the same structure as another site, so the two count once in relaxed HSE06."]}], "lowest_way_across_in_r²SCAN": {"steps": 18, "sites": "O 92 (Ga3), O 85 (Ga3), O 138 (Ga2), O 107 (Ga3), O 94 (Ga3), O 171 (Ga3), O 93 (Ga2), O 140 (Ga3), O 168 (Ga3), O 79 (Ga3), O 92 (Ga3)"}, "limiting_steps": [{"step": "the proton turns on its O", "top": "a saddle", "sites": ["Ga3"], "H_moves_Å": 2.09, "film's_change": {"furthest_move": "O by 0.48 Å", "bonds_broken": "1 Ga–O"}, "hydrogen": [{"nearest_O_Å": 0.969, "next_O_Å": 2.22, "between_those_O_Å": 2.72, "nearest_O's_metals": "Ga at 1.95 Å (5 O), Ga at 1.96 Å (6 O)", "Bader_charge_e": 0.58}], "atoms_within_3.5_Å_of_the_moving_H_xyz": "H 0.00 0.00 0.00; O -0.35 0.84 0.32; O -0.62 -1.67 1.32; Ga -1.95 0.03 1.10; Ga 1.30 1.65 0.97; O 2.20 0.02 1.41; O -2.44 -0.62 -0.91; Ga -1.29 -1.43 -2.07; O 0.87 2.02 -2.15; O -0.30 -2.77 -1.39; O 2.74 -0.52 -1.59; Ga 3.04 -1.04 0.18; Ga 0.83 -2.79 1.39; Ga 2.49 1.30 -1.85; O 2.16 -2.64 0.09; O -0.54 -0.36 -3.35; O 1.10 1.62 2.88", "imaginary_wavenumber_cm⁻¹": 183, "over_the_lowest_site_eV": {"r²SCAN": 1.53, "HSE06": 1.48, "DD-PBE0": 1.45, "HISS": 1.41, "HSE06, relaxed": 1.48}, "prefactor_from_r²SCAN's_lowest_site_THz": {"100 °C": 4.5, "200 °C": 5.4, "300 °C": 6.1, "400 °C": 6.6}, "share_of_the_network's_resistance_in_r²SCAN": {"100 °C": "40%", "400 °C": "16%"}}, {"step": "the proton moves to another O", "top": "a saddle", "sites": ["Ga3", "InGa2"], "H_moves_Å": 2.45, "film's_change": {"furthest_move": "Ga by 0.90 Å", "move_over_0.5_Å": "1 Ga and 1 O", "bonds_broken": "1 In–O and 2 Ga–O", "bonds_made": "2 Ga–O"}, "hydrogen": [{"nearest_O_Å": 1.238, "next_O_Å": 1.3, "between_those_O_Å": 2.54, "nearest_O's_metals": "Ga at 1.97 Å (5 O), Ga at 2.06 Å (5 O), In at 2.23 Å (5 O)", "Bader_charge_e": 0.62}], "atoms_within_3.5_Å_of_the_moving_H_xyz": "H 0.00 0.00 0.00; O 1.01 -0.02 -0.71; O -1.06 0.01 0.76; Ga 2.29 0.52 0.81; Ga -2.16 -1.30 0.09; O 1.40 -0.62 2.01; Ga 1.30 1.75 -1.55; O -2.05 -0.57 -1.62; Ga -1.91 1.34 -1.53; O 0.60 -2.74 0.02; O 1.79 2.23 0.22; O -0.40 2.45 -1.60; Ga -2.06 1.49 1.62; In 1.67 -1.98 -1.57; O -0.46 2.07 2.48; Ga 1.20 -2.49 1.74; Ga 0.82 0.90 3.06; O -2.65 2.15 -0.06", "imaginary_wavenumber_cm⁻¹": 1234, "over_the_lowest_site_eV": {"r²SCAN": 1.75, "HSE06": 1.82, "DD-PBE0": 1.86, "HISS": 1.89, "HSE06, relaxed": 1.83}, "prefactor_from_r²SCAN's_lowest_site_THz": {"100 °C": 2300.0, "200 °C": 630.0, "300 °C": 300.0, "400 °C": 190.0}, "share_of_the_network's_resistance_in_r²SCAN": {"100 °C": "15%", "400 °C": "11%"}}, {"step": "the proton moves to another O", "top": "a saddle", "sites": ["Ga3", "InGa2"], "H_moves_Å": 2.66, "film's_change": {"furthest_move": "O by 1.02 Å", "move_over_0.5_Å": "3 O", "bonds_broken": "1 Ga–O", "bonds_made": "1 Ga–O"}, "hydrogen": [{"nearest_O_Å": 1.195, "next_O_Å": 1.26, "between_those_O_Å": 2.41, "nearest_O's_metals": "Ga at 1.83 Å (4 O), Ga at 1.88 Å (4 O)", "Bader_charge_e": 0.61}], "atoms_within_3.5_Å_of_the_moving_H_xyz": "H 0.00 0.00 0.00; O 0.21 -0.20 1.16; O 0.27 0.37 -1.18; Ga 1.39 1.17 0.91; O -0.41 -2.39 -0.27; Ga 0.19 -2.07 1.42; In 0.69 -1.57 -1.85; Ga 0.37 2.15 -1.73; O 0.77 2.72 0.11; O 2.93 1.01 -0.07; O -2.70 -0.07 -1.57; O 2.61 -1.81 -0.85; O -2.99 0.09 1.63; Ga -3.36 -0.79 0.03", "imaginary_wavenumber_cm⁻¹": 948, "over_the_lowest_site_eV": {"r²SCAN": 1.83, "HSE06": 1.77, "DD-PBE0": 1.75, "HISS": 1.69, "HSE06, relaxed": 1.76}, "prefactor_from_r²SCAN's_lowest_site_THz": {"100 °C": 3500.0, "200 °C": 1700.0, "300 °C": 1100.0, "400 °C": 820.0}, "share_of_the_network's_resistance_in_r²SCAN": {"100 °C": "2%", "400 °C": "11%"}}, {"step": "the proton moves to another O, with its O–H bond whole at the top", "top": "a saddle", "sites": ["Ga3", "InGa2"], "H_moves_Å": 1.62, "film's_change": {"furthest_move": "Ga by 0.58 Å", "move_over_0.5_Å": "2 Ga", "bonds_made": "3 Ga–O"}, "hydrogen": [{"nearest_O_Å": 1.018, "next_O_Å": 1.52, "between_those_O_Å": 2.46, "nearest_O's_metals": "Ga at 1.99 Å (4 O), Ga at 2.09 Å (4 O), In at 2.24 Å (6 O)", "Bader_charge_e": 0.61}], "atoms_within_3.5_Å_of_the_moving_H_xyz": "H 0.00 0.00 0.00; O 0.95 -0.25 -0.25; O -1.45 -0.40 0.22; Ga -0.06 -1.61 -1.47; Ga 1.70 0.05 1.57; Ga -2.00 1.33 -0.03; Ga -1.29 -1.03 1.98; O 0.46 -0.90 2.48; O -1.16 1.97 -1.58; In 2.05 0.59 -2.01; O 1.67 1.92 1.59; O -1.56 2.12 1.59; O -1.50 -0.94 -2.53; O 1.38 -1.32 -2.60; O -0.66 -3.17 -0.83; O 1.90 2.50 -1.27; Ga -1.24 0.85 -3.10", "imaginary_wavenumber_cm⁻¹": 56, "over_the_lowest_site_eV": {"r²SCAN": 1.63, "HSE06": 1.59, "DD-PBE0": 1.58, "HISS": 1.56, "HSE06, relaxed": 1.59}, "prefactor_from_r²SCAN's_lowest_site_THz": {"100 °C": 4.5, "200 °C": 4.4, "300 °C": 4.3, "400 °C": 4.2}, "share_of_the_network's_resistance_in_r²SCAN": {"100 °C": "1%", "400 °C": "2%"}, "sets_the_barrier_in": ["HSE06", "HSE06, relaxed"]}, {"step": "the proton moves to another O", "top": "a saddle", "sites": ["Ga3", "Ga3"], "H_moves_Å": 1.7, "film's_change": {"furthest_move": "Ga by 1.20 Å", "move_over_0.5_Å": "1 Ga", "bonds_broken": "1 Ga–O", "bonds_made": "2 Ga–O"}, "hydrogen": [{"nearest_O_Å": 1.202, "next_O_Å": 1.27, "between_those_O_Å": 2.47, "nearest_O's_metals": "Ga at 1.95 Å (4 O), Ga at 1.98 Å (4 O), Ga at 2.33 Å (5 O)", "Bader_charge_e": 0.61}], "atoms_within_3.5_Å_of_the_moving_H_xyz": "H 0.00 0.00 0.00; O -0.60 0.18 1.02; O 0.60 -0.07 -1.12; Ga -0.39 2.12 0.66; Ga 2.21 -0.80 -0.31; Ga -2.09 -1.00 0.57; O 2.07 -0.16 1.42; O -1.65 -1.78 -1.01; O 1.13 2.41 -0.28; Ga -0.61 -1.02 -2.48; Ga 0.90 1.64 -2.02; Ga 0.78 -0.31 2.83; O -1.87 2.28 -0.40; O -1.83 0.46 -2.71; O 2.04 -2.55 -0.48", "imaginary_wavenumber_cm⁻¹": 802, "over_the_lowest_site_eV": {"r²SCAN": 1.59, "HSE06": 1.63, "DD-PBE0": 1.67, "HISS": 1.79, "HSE06, relaxed": 1.63}, "prefactor_from_r²SCAN's_lowest_site_THz": {"100 °C": 2000.0, "200 °C": 820.0, "300 °C": 480.0, "400 °C": 330.0}, "share_of_the_network's_resistance_in_r²SCAN": {"100 °C": "1%", "400 °C": "1%"}, "sets_the_barrier_in": ["r²SCAN"]}, {"step": "the proton moves to another O", "top": "a saddle", "sites": ["Ga3", "Ga3"], "H_moves_Å": 0.96, "film's_change": {"furthest_move": "O by 0.22 Å", "bonds_broken": "1 Ga–O"}, "hydrogen": [{"nearest_O_Å": 1.186, "next_O_Å": 1.29, "between_those_O_Å": 2.45, "nearest_O's_metals": "Ga at 1.86 Å (5 O), Ga at 1.87 Å (4 O)", "Bader_charge_e": 0.63}], "atoms_within_3.5_Å_of_the_moving_H_xyz": "H 0.00 0.00 0.00; O 0.90 -0.73 -0.26; O -0.68 1.07 0.26; Ga 1.90 0.42 -1.33; Ga 0.49 1.88 1.44; O -2.45 -0.76 -0.47; Ga -2.45 1.19 -0.32; O 2.22 1.50 0.60; Ga 0.89 -2.59 -0.38; O 0.38 0.52 2.81; O 1.46 2.13 -1.95; O 1.31 -0.14 -3.10", "imaginary_wavenumber_cm⁻¹": 856, "over_the_lowest_site_eV": {"r²SCAN": 1.56, "HSE06": 1.56, "DD-PBE0": 1.59, "HISS": 1.67, "HSE06, relaxed": 1.55}, "prefactor_from_r²SCAN's_lowest_site_THz": {"100 °C": 1600.0, "200 °C": 760.0, "300 °C": 480.0, "400 °C": 350.0}, "share_of_the_network's_resistance_in_r²SCAN": {"100 °C": "0%", "400 °C": "1%"}, "sets_the_barrier_in": ["DD-PBE0", "HISS"]}], "long-range_barrier_eV": {"r²SCAN": 1.59, "HSE06": 1.59, "DD-PBE0": 1.59, "HISS": 1.67, "HSE06, relaxed": 1.59}, "its_range_across_methods": {"eV": 0.08, "percent_of_their_mean": 5}, "that_barrier_plus_the_lowest_site's_formation_energy_eV": {"r²SCAN": 0.59, "HSE06": 0.83, "DD-PBE0": 1.32, "HISS": 1.28, "HSE06, relaxed": 0.86}, "level_(+1/−1)_between_the_lowest_forms,_with_H⁻_alone_at_−1,_from_the_conduction_edge_eV": {"r²SCAN": 0.94, "HSE06": 0.69, "DD-PBE0": 0.17, "HISS": 0.23, "HSE06, relaxed": 0.66}, "that_level_with_the_lower_of_H⁻_and_a_hydroxyl_beside_two_trapped_electrons_eV": {"r²SCAN": 0.66, "HSE06": 0.41, "DD-PBE0": -0.06, "HISS": 0.16, "HSE06, relaxed": 0.38}, "methods_agree_on_that_one's_sign": false, "diffusivity": {"100 °C": {"log10_of_D_in_cm²/s": {"r²SCAN": -22.6, "HSE06": -22.1, "DD-PBE0": -22.1, "HISS": -22.0, "HSE06, relaxed": -22.0}, "range_in_decades": 0.6, "log10_of_D_at_the_edge": {"r²SCAN": -22.6, "HSE06": -22.1, "DD-PBE0": -23.5, "HISS": -22.0, "HSE06, relaxed": -22.0}, "proton's_over_deuteron's_in_r²SCAN": 1.6}, "200 °C": {"log10_of_D_in_cm²/s": {"r²SCAN": -18.2, "HSE06": -17.8, "DD-PBE0": -17.8, "HISS": -17.6, "HSE06, relaxed": -17.6}, "range_in_decades": 0.6, "log10_of_D_at_the_edge": {"r²SCAN": -18.2, "HSE06": -17.8, "DD-PBE0": -18.8, "HISS": -17.6, "HSE06, relaxed": -17.6}, "proton's_over_deuteron's_in_r²SCAN": 1.5}, "300 °C": {"log10_of_D_in_cm²/s": {"r²SCAN": -15.2, "HSE06": -14.9, "DD-PBE0": -14.9, "HISS": -14.7, "HSE06, relaxed": -14.8}, "range_in_decades": 0.6, "log10_of_D_at_the_edge": {"r²SCAN": -15.2, "HSE06": -14.9, "HISS": -14.7, "HSE06, relaxed": -14.8}, "proton's_over_deuteron's_in_r²SCAN": 1.5}, "400 °C": {"log10_of_D_in_cm²/s": {"r²SCAN": -13.2, "HSE06": -12.9, "DD-PBE0": -12.9, "HISS": -12.6, "HSE06, relaxed": -12.7}, "range_in_decades": 0.5, "log10_of_D_at_the_edge": {"r²SCAN": -13.2, "HSE06": -12.9, "DD-PBE0": -13.5, "HISS": -12.6, "HSE06, relaxed": -12.7}, "proton's_over_deuteron's_in_r²SCAN": 1.4}}, "Arrhenius_fit_of_D": {"activation_energy_eV": {"r²SCAN": 1.57, "HSE06": 1.53, "DD-PBE0": 1.54, "HISS": 1.56, "HSE06, relaxed": 1.54}, "log10_of_D0_in_cm²/s": {"r²SCAN": -1.4, "HSE06": -1.5, "DD-PBE0": -1.3, "HISS": -1.0, "HSE06, relaxed": -1.2}}, "notes": ["The defect was undone at 59 minima of charge +1, and the film gained under 0.05 eV at each."], "run_times": ["rough r²SCAN relaxations of a search, in our DFT code, 62 runs (180 atoms): 41 to 547 s each on 4 vCPUs (AMD EPYC, Intel Xeon).", "rough r²SCAN searches for saddles, from guesses or nudged elastic bands, with their descents, in our DFT code, 328 runs (181 atoms): 88 to 4,633 s each on 4 vCPUs (AMD EPYC, Intel Xeon).", "rough r²SCAN searches for saddles, from guesses or nudged elastic bands, with their descents, in our DFT code, 12 runs (181 atoms): 119 to 691 s each on 8 vCPUs (AMD EPYC, Intel Xeon).", "rough r²SCAN relaxations of a search, in our DFT code, 3 runs (180 atoms): 43 to 58 s each on 8 vCPUs (AMD EPYC, Intel Xeon).", "r²SCAN relaxation and single point, in our DFT code, 7 runs (181 atoms): 190 to 1,098 s each on 8 vCPUs (AMD EPYC, Intel Xeon).", "single points in HSE06, DD-PBE0, HISS, with the search for lower states, in our DFT code, 21 runs (181 atoms): 42 to 65 s each on one H100.", "HSE06 relaxation and single point, in our DFT code, 7 runs (181 atoms): 25 to 29 s each on one H100.", "the whole cell's rough r²SCAN force constants, by finite differences, in our DFT code, 21 runs (181 atoms): 135 to 186 s each on one H100.", "r²SCAN saddle search and single point, in our DFT code, 14 runs (181 atoms): 225 to 1,294 s each on 8 vCPUs (AMD EPYC, Intel Xeon).", "HSE06 saddle search and single point, in our DFT code, 14 runs (181 atoms): 28 to 41 s each on one H100.", "the molecule H₂ in each method, in our DFT code (2 atoms): 52 s on one H200."]}